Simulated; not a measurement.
{"formula": "C", "space_group": "Fd-3m", "property": "the elastic constants, and the bulk, shear and Young's moduli", "method": {"name": "small strains, starting from the crystal as relaxed in RPBE", "program": "our DFT code", "run_in": "RPBE", "as_run": ["Our DFT code strained the relaxed crystal, in RPBE."], "in_general": "The cell is strained slightly along each independent direction, its atoms are relaxed, and the elastic constants are read from the stresses, in the ground state's own method and magnetic order. The moduli are Hill's means for a dense polycrystal at 0 K. They say how a perfect crystal gives at first, and nothing of when it yields or breaks. Our DFT code, VASP or ABINIT gives the forces and stresses, and our own scripts fit the constants to them. Outside our DFT code they also relax the atoms, and they correct VASP's stress for its cutoff."}, "notes": ["Our DFT code strained the relaxed crystal, in RPBE."], "structure": {"origin_choice": 2, "cell": {"a": 3.589}, "sites": [["C", "8a", 0.125, 0.125, 0.125]], "relaxed_in": "RPBE", "starting_structure": "a measured one from the Crystallography Open Database"}, "values": {"bulk_modulus_in_GPa": 419, "shear_modulus_in_GPa": 507, "Young's_modulus_in_GPa": 1084}, "notes_on_the_results": {"notes": ["Elastic constants in GPa (atoms relaxed under strains of about 1%): C₁₁ = 1027, C₁₂ = 115, C₄₄ = 544.", "A polycrystal, by Hill's mean: bulk modulus 419 GPa, shear modulus 507 GPa, Young's modulus 1084 GPa, Poisson's ratio 0.07."]}, "run_times": {"this_calculation": ["Our DFT code, RPBE relaxation in a fixed cell for the elastic constants, 2 runs (2 atoms, 12×12×12 k-mesh, 3 steps): 1 to 2 s each on 4 vCPUs (Intel Xeon)."]}}